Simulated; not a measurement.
{"formula": "Ca2ZrMoO6", "space_group": "P-1", "property": "Bader charges", "method": {"name": "r²SCAN+U (U = 2.7 eV on Mo), with Bader's analysis of the density", "program": "our DFT code", "known_error": "In our tests on over 100 crystals, our DFT code's and VASP's mean charges of an element differed by 0.01 e in the median, and by about 0.3 e at most, in perchlorates, where our DFT code's match a calculation with all the electrons."}, "notes": ["A Bader charge is not an oxidation state: in a salt it's usually smaller, and in an alloy it also counts how the atoms share the space.", "Our own script averages the atoms' charges, and gives any maximum of the density on a bond between two like atoms of a non-metal or metalloid to those atoms.", "The remaining notes are on the crystal's structure and ground state.", "The gap in r²SCAN+U may be too narrow, but a U on Mo or W can also open a gap in a crystal that is really a metal.", "r²SCAN+U can choose the wrong magnetic order, or give one to a crystal that really has none."], "structure": {"cell": {"a": 5.569, "b": 5.593, "c": 5.641, "alpha": 60.28, "beta": 60.63, "gamma": 89.71}, "sites": [["Ca", "2i", 0.2547, 0.7566, 0.5182], ["Zr", "1a", 0, 0, 0], ["Mo", "1e", 0.5, 0.5, 0], ["O", "2i", 0.1898, 0.3202, -0.0002], ["O", "2i", 0.2662, 0.7543, 0.0998], ["O", "2i", 0.3068, 0.191, 0.5028]], "relaxed_in": "r²SCAN+U (U = 2.7 eV on Mo)", "starting_structure": "a calculated one from the Alexandria database"}, "values": {"mean_charges_e": {"Ca": 1.61, "Zr": 2.63, "Mo": 2.36, "O": -1.37}, "mean_basin_volumes_Å3": {"Ca": 12.1, "Zr": 9.9, "Mo": 10.4, "O": 13.6}}, "ground_state": {"method": "r²SCAN+U", "program": "our DFT code", "energy_above_hull_meV_per_atom": 31, "magnetic_order": "antiferromagnetic"}, "run_times": {"this_property": ["Our DFT code, r²SCAN+U single point with Bader charges (20 atoms, 196 k-points, spin-polarised): 84 s on 16 vCPUs (AMD EPYC)."]}}